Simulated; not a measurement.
{"formula": "ErNiIn", "space_group": "P-62m", "property": "orbital make-up of the electronic states", "method": {"name": "r²SCAN, with Löwdin's projections of the states", "program": "our DFT code", "known_error": "In our tests on 61 crystals, our DFT code and VASP agreed within 0.05 eV on a centre and 1 point on a share nine times in ten, but another choice of orbitals often changes a share by 10 to 60% of itself, and typically moves a centre by 0.1 eV, or by 0.3 for an early metal's d and 0.7 for a metal's p."}, "notes": ["Our DFT code projects the states on free atoms' orbitals, made orthogonal by Löwdin's method, and our own script averages over energy, so counts and shares are approximate.", "A shell's centre is the mean energy of the middle 80% of its filled states, over all its element's atoms, and its marks are the means around their 10% and 90% points. Its count includes its share of the bonds, so a formally empty shell has one too.", "Energies are from the Fermi level, and states are counted down to −12 eV, or −17 for Er 5d, In 5s and In 5p. A shell may have gaps between its marks, so its centre is a mean and needn't be a level. Weight in a distant band can pull a mark far out, and the centre too.", "Densities of states are of both spins, and are converged to about 5%, except beside narrow peaks and in dips. Those at the Fermi level are averaged over about 0.1 eV, so beside a steep edge they take in its tail.", "The rest of the states lies in shells that aren't named, such as most elements' outer s, or in no orbital, as between the atoms. Most metals' empty p shells aren't projected on, so their neighbours' counts and shares take in part of that weight.", "The d shell of Er is wide enough to take in part of the neighbours' states, so its weight in the filled states and at the Fermi level can be too high.", "These states are calculated without spin–orbit coupling, which would split In 5p.", "The remaining notes are on the crystal's structure and ground state.", "Er is calculated as trivalent, with its 4f electrons held in the core, so their moment and levels are left out. Its PAW file is pslibrary's, regenerated with an added f projector that was set by agreement with VASP."], "structure": {"cell": {"a": 7.375, "c": 3.708}, "sites": [["Er", "3f", 0.4104, 0, 0], ["Ni", "1a", 0, 0, 0], ["Ni", "2d", "1/3", "2/3", 0.5], ["In", "3g", 0.7445, 0, 0.5]], "relaxed_in": "r²SCAN", "starting_structure": "a calculated one from the Materials Project"}, "values": {"filled_shells": {"Er 5d": {"electrons_per_atom": 2.2, "centre_eV": -2.17, "lower_mark_eV": -5.5, "upper_mark_eV": -0.3}, "Ni 3d": {"electrons_per_atom": 8.9, "centre_eV": -1.65, "lower_mark_eV": -2.4, "upper_mark_eV": -1.0}, "In 5s": {"electrons_per_atom": 1.1, "centre_eV": -5.98, "lower_mark_eV": -8.1, "upper_mark_eV": -2.5}, "In 5p": {"electrons_per_atom": 2.4, "centre_eV": -2.58, "lower_mark_eV": -5.9, "upper_mark_eV": -0.4}}, "states_at_the_fermi_level_per_eV_per_atom": 0.83, "mean_states_per_eV_per_atom_in_ranges_from_the_fermi_level": {"−1.5 to 0 eV": 1.04, "−0.3 to 0 eV": 0.78, "0 to 0.3 eV": 0.63, "0 to 1.5 eV": 0.42}, "shares_at_the_fermi_level_percent": {"Er 5d": 39, "In 5p": 30, "Ni 3d": 21, "In 5s": 1, "the rest": 9}, "states_at_the_fermi_level_per_eV_per_atom_of_its_element": {"Er 5d": 0.97, "Ni 3d": 0.53, "In 5s": 0.027, "In 5p": 0.75}}, "ground_state": {"method": "r²SCAN", "program": "our DFT code", "energy_above_hull_meV_per_atom": 6, "magnetic_order_without_4f_moments": "none"}, "notes_on_the_results": {"notes": ["Within 1.5 eV of the Fermi level the density of states, per eV and atom and averaged over about 0.1 eV, is highest (3.75) at the lower end of that range. Within 1.5 eV of the Fermi level it is lowest (0.25) at +0.95 eV."]}, "run_times": {"this_property": ["Our DFT code, r²SCAN single point with density of states (9 atoms, 360 k-points, 2,178-point k-mesh for the density of states): 31 s on 16 vCPUs (AMD EPYC)."]}}